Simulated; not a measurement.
{"formula": "MgWO4", "space_group": "P2/c", "property": "a calculation that gave no result", "of": {"calculation": "a search for hops in a learned potential", "settings": {"ion": "Mg", "by": "interstitial"}}, "method": {"name": "a search for hops in a learned potential, for the crystal as relaxed in r²SCAN", "program": "UPET 0.3.1, and the DFT code"}, "notes": ["The remaining notes are on the crystal's structure and ground state.", "In a wide-gap oxide of Ti, V, Nb, Ta, Mo or W, the gap in r²SCAN is typically 0 to 15% below the measured edge of absorption, by our tests."], "caution": "The crystal's structure or ground state is in some doubt; see the notes after the results.", "structure": {"cell": {"a": 4.685, "b": 5.687, "c": 4.923, "beta": 90.5}, "sites": [["Mg", "2e", 0, 0.1712, 0.25], ["W", "2f", 0.5, 0.6827, 0.25], ["O", "4g", 0.243, 0.1229, 0.5995], ["O", "4g", 0.284, 0.3925, 0.0634]], "relaxed_in": "r²SCAN", "starting_structure": "a measured one from the Crystallography Open Database"}, "ground_state": {"method": "r²SCAN", "program": "dft", "energy_above_hull_meV_per_atom": 0, "magnetic_order": "none"}, "notes_on_the_results": {"notes": ["No barrier is given for interstitial Mg, since the search in the learned potential failed to reach the saddle of a hop that may decide the barrier, and a second search, in PET-OMat, gave no sound path either. So DFT had no sound path to calculate. The search ran in the learned potential PET-MAD, in a supercell of 48 atoms that repeats every 8.8 Å, with the crystal's lattice held. The interstitial and its saddles were then relaxed again in a cell of 288 atoms (15.0 Å), whose energies are given. The potential has no notion of charge. The interstitial can rest in several forms. Form A is at (0.00, 0.60, 0.25), with 6 O at 1.99 to 2.02 Å and 2 W at 2.65 Å. Form B, which is 0.43 eV higher, is at (0.50, 0.12, 0.25), with 6 O at 1.97 to 2.02 Å and 4 W at 2.72 to 3.19 Å. Energies are counted from the interstitial's lowest form. The interstitial's lowest hops are one from form B to form B, in which 2 atoms move together, by 2.36 and 2.36 Å, with its saddle at 1.38 eV; one from form A to form B, in which 2 atoms move together, by 2.42 and 2.36 Å, at 1.65 eV; one from form A to form A, of 2.69 Å in the bc plane, at 1.69 eV; one from form A to form B, in which 2 atoms move together, by 2.79 and 2.36 Å, at 2.10 eV; another from form A to form B, in which 2 atoms move together, by 2.79 and 2.36 Å, at 2.17 eV. Of 23 candidate hops, 16 were followed to a saddle, and 9 of those proved to be several hops in a row. As the potential relaxes them, without DFT, the hops that it followed to a saddle cross the crystal along a at 1.38 eV, which is at best an upper limit. That figure doesn't count as a value. Halfway along, and roughly relaxed by the potential in the smaller cell, one hop whose saddle wasn't reached lies at 0.42 eV. The search broke down there, so that is no result. Every barrier, place, length and energy here, but the perfect crystal's, comes from structures that the learned potential relaxed and DFT didn't. Fixed settings of the search for hops, unless a run says otherwise: BFGS relaxes the defect's forms to 0.015 eV/Å or for 150 steps, whichever comes first. A band starts with 5 to 9 images between its ends, and has springs of 1 eV/Å² and the improved tangent. FIRE moves it to 0.3 eV/Å or for 25 steps, and then, with its top image climbing and looser limits for the others, to 0.04 eV/Å or for 80 steps. A band that passes a resting place is split there. A top image that hasn't settled is then moved on its own, by BFGS. A hop is given up if its ends relax to other places, if over 0.12 eV/Å is left on its top image, or if an atom jumps over 2.2 Å between images. In a larger cell BFGS relaxes each form and saddle to 0.01 eV/Å or for 110 steps, with a saddle kept from moving along its band. Any band still running 120 minutes into the search is stopped, and so is any relaxation at 180 minutes. Within one search, any second potential only recalculates the energies, with no atom moved, and its figures aren't given here.", "In hindsight, the atoms don't move in step in the hops whose moves are 2.36 and 2.36 Å; and 2.42 and 2.36 Å; and 2.79 and 2.36 Å, though they're said to move together. At the top of each path, at least one of them has under a third of the fastest one's pace, for the length of its move.", "The remaining notes are on the crystal's structure and ground state.", "Only estimates put some other structures of this formula higher, so one may still be lower. They rest partly on a stored DFT result in the DFT code's r²SCAN, and partly on a structure that a learned potential relaxed, and DFT didn't."]}, "run_times": {"this_calculation": ["The learned potential PET-MAD, relaxations and nudged elastic bands for an interstitial's hops (49 atoms, at least 16 paths, minima and saddles relaxed again with 289 atoms): 59 min on 16 vCPUs (AMD EPYC).", "The learned potential PET-OMat, relaxations and nudged elastic bands for an interstitial's hops (49 atoms, at least 15 paths, minima and saddles relaxed again with 289 atoms): 38 min on 16 vCPUs (AMD EPYC).", "Together these used 26 vCPU-hours."]}}